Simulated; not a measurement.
{"formula": "CrZrF6", "space_group": "I4/mmm", "property": "lattice thermal conductivity", "of": {"temperature_K": 300}, "method": {"name": "harmonic phonons by finite displacements in r²SCAN+U", "program": "Our DFT code for the forces and phonopy 4.13 for the interpolation, with our own scripts for the force constants and sums", "known_error": "In our tests of r²SCAN, 11 of 136 crystals with a measured structure had an imaginary mode, and in 7 crystals whose lowest mode was at 20i to 73i cm⁻¹, VASP's lay within 9 cm⁻¹ of it."}, "notes": ["Its magnetic state has less symmetry than its space group, as has any distortion that comes with it, which can split modes, and where it makes two kinds of one named point, the softer is listed.", "The remaining notes are on the crystal's structure and ground state.", "In our tests on five chlorides and bromides, the gap in r²SCAN with a U was up to 1.5 eV too narrow. We have tested no fluoride, whose gap may be several eV too narrow.", "r²SCAN+U can choose the wrong magnetic order, or give one to a crystal that really has none.", "With a U, an order of the d orbitals can distort a crystal far more than it really does."], "caution": "Some of these results are doubtful; see the notes after them.", "structure": {"cell": {"a": 5.701, "c": 8.592}, "sites": [["Cr", "2a", 0, 0, 0], ["Zr", "2b", 0, 0, 0.5], ["F", "4e", 0, 0, 0.2689], ["F", "8h", 0.2484, 0.2484, 0]], "relaxed_in": "r²SCAN+U (U = 1 eV on Cr)", "starting_structure": "a calculated one from the Materials Project"}, "values": {"conductivity_W_per_m_K": null}, "ground_state": {"method": "r²SCAN+U", "program": "our DFT code", "energy_above_hull_meV_per_atom": 37, "magnetic_order": "antiferromagnetic"}, "notes_on_the_results": {"notes": ["No conductivity was calculated, since the Boltzmann equation needs every phonon to be real.", "There are imaginary modes at 4 of the 5 wavevectors that were calculated. The lowest calculated mode is 24i cm⁻¹ at Γ. It has 100% of its kinetic energy on F, and moves the atoms mostly perpendicular to c. F moves furthest. So the crystal would probably distort at 0 K, unless zero-point motion prevents it. Heat can make such a structure stable, which harmonic phonons can't show.", "Its d or f orbitals are ordered, and how its modes split depends on which of their states the search found.", "The remaining notes are on the crystal's structure and ground state.", "The crystal's relaxation began in space group Fm-3m with 8 atoms in the primitive cell, and didn't keep that symmetry.", "The lowest calculated mixture of competing phases rests on the fitted energy of Cr, with which that metal's compounds are usually off by 0.1 eV for each of its atoms, and seldom by over 0.3. Alloys and other metal-rich compounds of Cr are left out in r²SCAN+U, and one of them might lower the mixture."]}, "run_times": {"this_property": ["Our DFT code, r²SCAN+U single point, 38 runs (spin-polarised): from 12 s (16 atoms, 108 k-points) to 2.3 min (32 atoms, 54 k-points) on 16 vCPUs (AMD EPYC), summing to 40 min.", "Our DFT code, PBEsol+U single point, 5 runs (16 atoms, spin-polarised): from 6 s (32 k-points) to 16 s (150 k-points) on 4 vCPUs (AMD EPYC), summing to 48 s.", "Our DFT code, PBEsol+U search for the lowest filling of the orbitals, 2 runs (16 atoms, 8 k-points, spin-polarised, light settings): 4 to 9 s each on 4 vCPUs (AMD EPYC).", "Our DFT code, PBEsol+U relaxation (16 atoms, 32 k-points, spin-polarised, 5 steps): 15 s on 4 vCPUs (AMD EPYC).", "Our DFT code, PBEsol+U single point with band energies, 2 runs (16 atoms, 150 k-points, spin-polarised): 8 s (bands at 25 k-points) and 14 s (bands at 59 k-points) on 16 vCPUs (AMD EPYC).", "Our DFT code, PBEsol+U DFPT permittivity and Born charges with their ground state (16 atoms, 72 k-points, 288-point k-mesh for the field's response in a reduced basis, spin-polarised): 3.9 min on 16 vCPUs (AMD EPYC).", "phonopy, phonon spectrum and thermal properties from given force constants (8 atoms): 2 s on 4 vCPUs (Intel Xeon).", "phonopy, phonon density of states from given force constants (8 atoms): 2 s on 4 vCPUs (Intel Xeon).", "Together these used 12 vCPU-hours."]}}